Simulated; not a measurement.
{"formula": "Ga2Al3O8", "space_group": "C2/m", "property": "band gap", "method": {"name": "HSE06, without phonons or spin–orbit coupling", "program": "dft", "known_error": "In our tests HSE06 and r²SCAN disagreed on which magnets are half-metals, as on Co₂MnSi and Co₂FeSi, and we have no test of one spin's gap against measurement."}, "notes": ["HSE06 exaggerates a metal's splitting of the spins, and can make a half-metal of one that really has no such gap, or no moments.", "The calculation keeps the crystal's symmetry, so it could miss a gap that needs orbitals or charges to order, or atoms to pair.", "The remaining notes are on the crystal's structure and ground state.", "Without a U, r²SCAN can turn an insulating oxide or halide with moments into a metal.", "r²SCAN can give a metal moments that are too large, or that the real one lacks, and can choose the wrong order."], "structure": {"cell": {"a": 9.738, "b": 5.708, "c": 4.899, "beta": 111.75}, "sites": [["Ga", "4i", 0.3152, 0, 0.8567], ["Al", "2a", 0, 0, 0], ["Al", "4h", 0, 0.2595, 0.5], ["O", "4i", 0.1103, 0, 0.7439], ["O", "4i", 0.3874, 0, 0.2647], ["O", "8j", 0.1095, 0.2364, 0.2554]], "relaxed_in": "r²SCAN", "starting_structure": "a calculated one from the Alexandria database"}, "values": {"band_gap_eV": 0.0, "gap_of_one_spin_eV": 5.97, "sizes_of_the_largest_moments_within_atomic_spheres_μB": {"O": 0.19}}, "ground_state": {"method": "r²SCAN", "program": "dft", "energy_above_hull_meV_per_atom": 94, "band_gap_eV": 0.0, "magnetic_order": "ferromagnetic"}, "notes_on_the_results": {"notes": ["The valence and conduction bands overlap, by at least 0.46 eV.", "It is a half-metal in HSE06: the majority spin has a gap of 5.97 eV, with the Fermi level about 0.9 eV above the gap's lower edge.", "In r²SCAN it is a half-metal too."]}, "run_times": {"this_property": ["HSE06 single point with band energies (13 atoms, 135 k-points, bands at 10 k-points, spin-polarised): 4.7 min on 16 vCPUs (AMD EPYC)."]}}